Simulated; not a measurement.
{"material": "HfMo₂ on α-Ga₂O₃(0001)", "family": "contacts to zinc oxide and gallium oxide", "design": {"semiconductor": "alpha-Ga2O3", "face": "(0001)", "contact": "HfMo2"}, "name": "HfMo₂ on α-Ga₂O₃(0001)", "semiconductor": "alpha-Ga2O3", "semiconductor_face": "(0001)", "contact": "HfMo2", "contact_structure": "relaxed from COD 1522747", "contact_space_group": "Fd-3m", "spin": "none, so any magnetic order is left out", "terminating_element": null, "segregated_element": null, "method": "Periodic cells of alternating semiconductor and contact, each with two interfaces and its own orientation of the contact, which takes the strain. The learned potential PET-MAD chose each cell's endings and arrangement. Our DFT code then relaxed all but the semiconductor's middle in r²SCAN (PAW, 480 eV). A barrier joins r²SCAN's Fermi level to the bulk's HSE06 band edges through the electrostatic potential in that middle, with spin–orbit coupling in the valence edge. It and the interface energy are means of the cell's two interfaces. The interface energy is against the bulk semiconductor and the strained contact, whose strain energy is the learned potential's, at the chemical potentials given, which are in the middle of any range that is left free, and against the pure element for any added atoms. That with no reservoir has each cell at the potentials that favour it least, of those that the two crystals allow. A relaxation has settled once its forces are under 0.12 eV/Å and the next step promises under 0.03 eV, or once they are under 0.35 eV/Å and two steps have gained under 0.03 eV.", "check_against_measurements": {"summary": "This method failed its comparison with measurements on such contacts. Against published electron barriers of 28 contacts on ZnO and β-Ga₂O₃, it was 0.57 eV off (root mean square), and 0.28 eV too low on average. The difference between two contacts was 0.75 eV off, which is worse than the 0.25 eV of predicting none, as it makes barriers vary with the metal far more than measured ones do. Compounds and interface energies are unchecked. That comparison came before the search was made to favour stoichiometric faces, and a rerun of most of its cases was still worse than predicting none. The calculated gaps of ZnO and β-Ga₂O₃ are only 2.50 and 4.19 eV, against a measured 3.35 (as quoted in Allen's thesis, University of Canterbury, 2008) and 4.88 (as quoted by Mock et al., Physical Review B 96, 245205, 2017), so hole barriers are probably too low. So these values are this method's, and aren't known to be a real contact's.", "properties": {}}, "notes": ["every interface is clean and at 0 K; the search lets the outer 3 to 4 Å of each crystal mix, which for a reactive metal can take up most or all of the contact, as that may be only 11 Å thick", "the search is short and can miss the lowest arrangement, and the barriers have no image lowering or band bending", "the k-mesh is shifted to leave out the zone's centre, so states at a band's very edge aren't sampled; a negative barrier means that the Fermi level lies in the band, and its size is rough", "VASP supplied the band edges' small steps from the k-mesh to the true extrema, and the spin–orbit shift", "in choosing the cells, any more or less O than a stoichiometric face has was priced at whichever end of the semiconductor's range of chemical potentials favours it least"], "caution": "Some of these results are doubtful; see the notes after them.", "electron_barrier_eV": 0.48, "hole_barrier_eV": 4.14, "hse06_band_gap_eV": 4.62, "interface_energy_J_per_m2": -3.01, "interface_energy_with_no_reservoir_J_per_m2": -0.19, "values_are": "means over the cells", "cells_without_a_result": 0, "barrier_standard_error_eV": 0.81, "barrier_standard_error_is": "from the difference between a cell's two interfaces", "chemical_potentials_against_the_elements_eV": {"Ga": -2.59, "O": -1.72, "Hf": -0.25, "Mo": -0.13}, "cells": [{"contact_face": "(111)", "contact_strains_percent": [-6.6, -6.6], "area_angstrom2": 43.0, "formula": "Ga39Hf16Mo24O67", "electron_barrier_eV": 0.53, "hole_barrier_eV": 4.09, "interface_energy_J_per_m2": -3.25, "rough_electron_barriers_at_the_semiconductors_upper_and_lower_faces_from_the_field_in_its_middle_eV": [-0.95, 2.02], "k_mesh": [6, 4, 1], "largest_force_eV_per_angstrom": 0.067, "relaxation_settled": true, "thickest_mixed_layer_angstrom": 0.9, "contact_atoms": 40, "contact_atoms_over_3.6_angstrom_from_the_semiconductors": 24, "structure_from_the_learned_potential": {"lattice_angstrom": [[4.984, 0.0, 0.0], [0.0, 8.633, 0.0], [-0.206, -2.954, 39.14]], "species": ["Mo", "Mo", "Mo", "Mo", "Mo", "Mo", "Hf", "Hf", "Mo", "Hf", "Hf", "O", "O", "O", "O", "O", "O", "Ga", "Ga", "Ga", "O", "O", "O", "O", "O", "O", "Ga", "Ga", "Ga", "Ga", "O", "O", "O", "O", "O", "O", "Ga", "Ga", "Ga", "Ga", "O", "O", "O", "O", "O", "O", "Ga", "Ga", "Ga", "Ga", "O", "O", "O", "O", "O", "O", "Ga", "Ga", "Ga", "Ga", "O", "O", "O", "O", "O", "O", "Ga", "Ga", "Ga", "Ga", "O", "O", "O", "O", "O", "O", "Ga", "Ga", "Ga", "Ga", "O", "O", "O", "O", "O", "O", "Ga", "Ga", "Ga", "Ga", "O", "O", "O", "O", "O", "O", "Ga", "Ga", "Ga", "Ga", "O", "O", "O", "O", "O", "O", "Ga", "Ga", "Ga", "Ga", "O", "O", "O", "O", "O", "O", "Hf", "Hf", "Mo", "Hf", "Hf", "O", "Mo", "Mo", "Mo", "Mo", "Mo", "Mo", "Hf", "Hf", "Mo", "Mo", "Hf", "Hf", "Mo", "Mo", "Mo", "Mo", "Mo", "Mo", "Hf", "Hf", "Mo", "Mo", "Hf", "Hf"], "cartesian_positions_angstrom": [[3.741, 5.041, -14.828], [0.002, 7.249, -14.838], [1.263, 5.051, -14.818], [1.274, 0.745, -14.799], [2.488, 2.858, -14.783], [3.739, 0.764, -14.781], [0.014, 2.876, -13.054], [2.493, 7.223, -13.016], [4.957, 5.774, -12.555], [2.506, 4.224, -11.93], [4.958, 0.081, -11.965], [0.989, 7.128, -11.404], [0.969, 1.709, -11.401], [3.26, 5.965, -11.363], [0.602, 4.219, -11.352], [3.105, 8.516, -11.325], [3.592, 2.657, -11.324], [2.504, 1.395, -10.253], [4.97, 3.017, -9.721], [2.537, 7.059, -9.68], [1.722, 0.085, -9.058], [1.74, 2.769, -9.068], [4.058, 1.444, -9.051], [1.579, 5.678, -8.981], [4.228, 7.173, -8.968], [4.122, 4.414, -8.953], [0.003, 8.635, -8.105], [2.487, 4.32, -8.055], [4.982, 5.77, -7.797], [2.493, 1.428, -7.455], [0.742, 1.332, -6.774], [0.763, 7.327, -6.762], [0.968, 4.318, -6.758], [3.463, 0.007, -6.718], [3.243, 2.977, -6.716], [3.29, 5.625, -6.712], [0.005, 2.909, -5.889], [2.485, 7.163, -5.919], [4.983, -0.022, -5.284], [2.493, 4.337, -5.291], [1.737, 8.51, -4.498], [4.234, 1.564, -4.496], [1.518, 2.881, -4.497], [4.229, 4.182, -4.48], [1.73, 5.89, -4.484], [3.999, 7.189, -4.481], [2.492, 1.439, -3.657], [0.0, 5.755, -3.657], [0.0, 2.878, -3.064], [2.492, 7.194, -3.064], [0.757, 4.445, -2.24], [3.249, 2.75, -2.24], [0.979, 1.439, -2.24], [3.249, 0.128, -2.24], [0.757, 7.066, -2.24], [3.471, 5.755, -2.24], [2.492, 4.316, -1.417], [0.0, 0.0, -1.417], [2.492, 1.439, -0.823], [0.0, 5.755, -0.823], [4.228, 1.311, 0.0], [1.736, 3.006, 0.0], [4.005, 4.316, 0.0], [1.736, 5.627, 0.0], [4.228, 7.322, 0.0], [1.513, 8.633, 0.0], [0.0, 2.878, 0.823], [2.492, 7.194, 0.823], [2.492, 4.316, 1.417], [4.984, 8.633, 1.417], [3.249, 5.884, 2.24], [0.757, 4.188, 2.24], [3.471, 2.878, 2.24], [0.757, 1.567, 2.24], [3.249, 8.505, 2.24], [0.979, 7.194, 2.24], [0.0, 5.755, 3.064], [2.492, 1.439, 3.064], [0.0, 2.878, 3.657], [2.492, 7.194, 3.657], [1.724, 2.747, 4.532], [4.238, 4.44, 4.536], [1.514, 5.769, 4.532], [4.218, 7.065, 4.535], [1.744, 0.12, 4.53], [4.013, 1.448, 4.537], [2.492, 4.322, 5.287], [4.988, 8.628, 5.295], [-0.004, 5.771, 5.903], [2.498, 1.426, 5.887], [3.222, 3.01, 6.766], [0.776, 1.296, 6.775], [0.978, 4.337, 6.785], [3.253, 5.631, 6.788], [3.468, 0.01, 6.798], [0.758, 7.319, 6.798], [4.973, 2.874, 7.408], [2.497, 7.193, 7.57], [4.988, 8.623, 8.147], [2.492, 4.345, 8.154], [4.225, 1.589, 8.986], [1.585, 2.875, 9.038], [4.221, 4.258, 9.038], [4.009, 7.217, 9.061], [1.702, 8.519, 9.083], [1.739, 5.873, 9.084], [2.525, 1.426, 9.865], [4.982, 5.8, 9.919], [0.014, 2.906, 10.152], [2.5, 7.224, 10.408], [3.288, 0.179, 11.234], [0.669, 4.354, 11.323], [0.968, 1.522, 11.32], [0.821, 6.942, 11.354], [3.3, 2.787, 11.371], [3.484, 5.9, 11.409], [0.038, 8.58, 12.28], [2.464, 4.426, 12.335], [4.979, 2.878, 12.859], [2.495, 1.542, 13.135], [4.885, 5.679, 13.311], [1.937, 8.256, 13.332], [3.515, 7.844, 14.85], [2.328, 5.703, 15.073], [1.107, 3.538, 15.112], [3.588, 3.561, 15.121], [0.996, 7.81, 15.092], [4.786, 1.385, 15.131], [4.773, 5.716, 16.81], [2.304, 1.365, 16.827], [4.771, 8.583, 17.377], [2.294, 4.254, 17.398], [2.288, 7.146, 17.951], [4.795, 2.821, 17.99], [1.058, 0.666, 19.726], [3.542, 4.985, 19.684], [4.79, 7.145, 19.684], [2.301, 2.821, 19.709], [3.548, 0.663, 19.707], [1.053, 4.984, 19.685], [2.299, 7.14, 21.416], [4.793, 2.829, 21.427], [2.302, 1.401, 22.033], [4.793, 5.688, 21.995], [4.787, 8.558, 22.589], [2.302, 4.283, 22.576]]}, "structure_relaxed_in_r2scan": {"lattice_angstrom": [[4.984, 0.0, 0.0], [0.0, 8.633, 0.0], [-0.17, -2.993, 39.198]], "species": ["Mo", "Mo", "Mo", "Mo", "Mo", "Mo", "Hf", "Hf", "Mo", "Hf", "Hf", "O", "O", "O", "O", "O", "O", "Ga", "Ga", "Ga", "O", "O", "O", "O", "O", "O", "Ga", "Ga", "Ga", "Ga", "O", "O", "O", "O", "O", "O", "Ga", "Ga", "Ga", "Ga", "O", "O", "O", "O", "O", "O", "Ga", "Ga", "Ga", "Ga", "O", "O", "O", "O", "O", "O", "Ga", "Ga", "Ga", "Ga", "O", "O", "O", "O", "O", "O", "Ga", "Ga", "Ga", "Ga", "O", "O", "O", "O", "O", "O", "Ga", "Ga", "Ga", "Ga", "O", "O", "O", "O", "O", "O", "Ga", "Ga", "Ga", "Ga", "O", "O", "O", "O", "O", "O", "Ga", "Ga", "Ga", "Ga", "O", "O", "O", "O", "O", "O", "Ga", "Ga", "Ga", "Ga", "O", "O", "O", "O", "O", "O", "Hf", "Hf", "Mo", "Hf", "Hf", "O", "Mo", "Mo", "Mo", "Mo", "Mo", "Mo", "Hf", "Hf", "Mo", "Mo", "Hf", "Hf", "Mo", "Mo", "Mo", "Mo", "Mo", "Mo", "Hf", "Hf", "Mo", "Mo", "Hf", "Hf"], "cartesian_positions_angstrom": [[3.723, 5.047, -14.787], [-0.009, 7.28, -14.771], [1.252, 5.061, -14.792], [1.245, 0.767, -14.754], [2.471, 2.866, -14.75], [3.723, 0.781, -14.75], [-0.005, 2.907, -13.026], [2.482, 7.22, -12.958], [4.951, 5.779, -12.563], [2.494, 4.224, -11.89], [4.957, 0.093, -11.918], [0.989, 7.154, -11.34], [0.961, 1.713, -11.331], [3.248, 5.961, -11.31], [0.602, 4.217, -11.314], [3.113, 8.502, -11.244], [3.593, 2.654, -11.272], [2.505, 1.397, -10.23], [4.977, 3.01, -9.739], [2.531, 7.068, -9.714], [1.725, 0.1, -8.992], [1.741, 2.773, -9.019], [4.048, 1.451, -8.991], [1.592, 5.7, -8.928], [4.2, 7.168, -8.909], [4.143, 4.394, -8.904], [-0.0, 8.634, -8.088], [2.493, 4.321, -8.04], [4.984, 5.771, -7.794], [2.491, 1.426, -7.467], [0.747, 1.328, -6.729], [0.758, 7.33, -6.721], [0.974, 4.325, -6.72], [3.461, 0.02, -6.671], [3.235, 2.97, -6.676], [3.294, 5.617, -6.674], [0.004, 2.909, -5.891], [2.488, 7.165, -5.923], [4.984, -0.018, -5.283], [2.492, 4.335, -5.29], [1.731, 8.507, -4.462], [4.237, 1.565, -4.463], [1.516, 2.884, -4.464], [4.224, 4.179, -4.451], [1.734, 5.889, -4.456], [4.001, 7.194, -4.451], [2.492, 1.439, -3.657], [0.0, 5.755, -3.657], [0.0, 2.878, -3.064], [2.492, 7.194, -3.064], [0.757, 4.445, -2.24], [3.249, 2.75, -2.24], [0.979, 1.439, -2.24], [3.249, 0.128, -2.24], [0.757, 7.066, -2.24], [3.471, 5.755, -2.24], [2.492, 4.316, -1.417], [0.0, 0.0, -1.417], [2.492, 1.439, -0.823], [0.0, 5.755, -0.823], [4.228, 1.311, 0.0], [1.736, 3.006, 0.0], [4.005, 4.316, 0.0], [1.736, 5.627, 0.0], [4.228, 7.322, 0.0], [1.513, 8.633, 0.0], [0.0, 2.878, 0.823], [2.492, 7.194, 0.823], [2.492, 4.316, 1.417], [4.984, 8.633, 1.417], [3.249, 5.884, 2.24], [0.757, 4.188, 2.24], [3.471, 2.878, 2.24], [0.757, 1.567, 2.24], [3.249, 8.505, 2.24], [0.979, 7.194, 2.24], [0.0, 5.755, 3.064], [2.492, 1.439, 3.064], [0.0, 2.878, 3.657], [2.492, 7.194, 3.657], [1.729, 2.749, 4.499], [4.23, 4.446, 4.501], [1.51, 5.763, 4.5], [4.224, 7.065, 4.504], [1.737, 0.126, 4.497], [4.008, 1.44, 4.502], [2.489, 4.323, 5.295], [4.986, 8.629, 5.305], [-0.008, 5.77, 5.907], [2.496, 1.427, 5.89], [3.231, 3.014, 6.717], [0.761, 1.306, 6.722], [0.976, 4.326, 6.735], [3.239, 5.633, 6.741], [3.467, 0.0, 6.752], [0.758, 7.325, 6.748], [4.972, 2.877, 7.432], [2.489, 7.193, 7.587], [4.979, 8.62, 8.149], [2.489, 4.349, 8.152], [4.215, 1.597, 8.931], [1.565, 2.862, 8.963], [4.229, 4.247, 8.974], [4.0, 7.2, 8.995], [1.711, 8.526, 9.003], [1.724, 5.878, 9.018], [2.514, 1.427, 9.86], [4.972, 5.797, 9.943], [0.012, 2.906, 10.141], [2.49, 7.22, 10.416], [3.282, 0.179, 11.158], [0.695, 4.361, 11.251], [0.95, 1.518, 11.254], [0.807, 6.982, 11.27], [3.309, 2.779, 11.318], [3.493, 5.896, 11.355], [0.005, 8.59, 12.314], [2.475, 4.416, 12.385], [4.993, 2.878, 12.785], [2.49, 1.528, 13.072], [4.896, 5.67, 13.332], [1.868, 8.278, 13.236], [3.605, 7.841, 14.992], [2.378, 5.691, 15.065], [1.125, 3.542, 15.107], [3.611, 3.541, 15.1], [1.084, 7.79, 15.076], [4.833, 1.389, 15.109], [4.814, 5.707, 16.8], [2.318, 1.355, 16.789], [4.807, 8.562, 17.409], [2.309, 4.243, 17.435], [2.311, 7.131, 17.959], [4.812, 2.804, 17.98], [1.069, 0.649, 19.758], [3.561, 4.972, 19.743], [4.803, 7.124, 19.734], [2.322, 2.812, 19.746], [3.564, 0.649, 19.755], [1.068, 4.971, 19.743], [2.314, 7.127, 21.505], [4.812, 2.817, 21.506], [2.314, 1.386, 22.085], [4.811, 5.667, 22.074], [4.804, 8.54, 22.682], [2.321, 4.253, 22.688]]}}, {"contact_face": "(111)", "contact_strains_percent": [-6.6, -6.6], "area_angstrom2": 43.0, "formula": "Ga34Hf16Mo25O59", "electron_barrier_eV": 0.43, "hole_barrier_eV": 4.2, "interface_energy_J_per_m2": -2.78, "rough_electron_barriers_at_the_semiconductors_upper_and_lower_faces_from_the_field_in_its_middle_eV": [-0.2, 1.05], "depth_of_the_deepest_atom_whose_bonding_differs_from_the_bulks_angstrom": 5.1, "k_mesh": [6, 4, 1], "largest_force_eV_per_angstrom": 0.239, "relaxation_settled": true, "thickest_mixed_layer_angstrom": 0.6, "contact_atoms": 41, "contact_atoms_over_3.6_angstrom_from_the_semiconductors": 28, "structure_from_the_learned_potential": {"lattice_angstrom": [[4.984, 0.0, 0.0], [0.0, 8.633, 0.0], [-0.018, 1.265, 37.034]], "species": ["Mo", "Mo", "Mo", "Mo", "Mo", "Mo", "Hf", "Hf", "Mo", "Hf", "O", "Hf", "O", "O", "O", "O", "O", "Ga", "Ga", "Ga", "O", "O", "O", "O", "O", "O", "Ga", "Ga", "Ga", "Ga", "O", "O", "O", "O", "O", "O", "Ga", "Ga", "Ga", "Ga", "O", "O", "O", "O", "O", "O", "Ga", "Ga", "Ga", "Ga", "O", "O", "O", "O", "O", "O", "Ga", "Ga", "Ga", "Ga", "O", "O", "O", "O", "O", "O", "Ga", "Ga", "Ga", "Ga", "O", "O", "O", "O", "O", "O", "Ga", "Ga", "Ga", "Ga", "O", "O", "O", "O", "O", "O", "Ga", "Ga", "Ga", "Ga", "O", "O", "O", "O", "O", "O", "Ga", "Ga", "Ga", "O", "O", "Hf", "O", "O", "O", "Hf", "Mo", "Mo", "Hf", "Hf", "Mo", "Mo", "Mo", "Mo", "Mo", "Mo", "Hf", "Hf", "Mo", "Mo", "Hf", "Hf", "Mo", "Mo", "Mo", "Mo", "Mo", "Mo", "Hf", "Hf", "Mo", "Mo", "Hf", "Hf"], "cartesian_positions_angstrom": [[1.136, 6.686, -14.951], [3.64, 6.683, -14.915], [1.135, 2.388, -14.87], [2.402, 4.501, -14.845], [3.66, 2.361, -14.775], [-0.075, 0.243, -14.785], [2.415, 0.214, -13.257], [-0.088, 4.568, -13.211], [2.322, 6.199, -12.56], [2.531, 3.198, -11.817], [1.784, 1.329, -11.594], [4.889, 0.533, -11.362], [3.7, 5.107, -11.495], [1.178, 4.689, -11.507], [3.351, 7.825, -11.5], [4.452, 2.617, -11.303], [0.952, 7.299, -11.15], [0.066, 5.793, -10.291], [2.474, 7.372, -9.763], [0.048, 2.836, -9.475], [1.881, 2.931, -9.26], [4.207, 7.025, -9.002], [1.592, 5.824, -9.004], [4.256, 1.153, -9.287], [4.315, 4.455, -8.963], [1.715, 0.152, -8.919], [2.518, 4.359, -8.152], [0.044, 8.558, -8.042], [2.498, 1.411, -7.719], [5.005, 5.73, -7.478], [3.325, 2.936, -6.944], [1.019, 4.282, -6.769], [0.783, 1.354, -6.816], [3.495, 8.635, -6.781], [3.257, 5.611, -6.734], [0.767, 7.289, -6.706], [-0.002, 2.85, -5.911], [2.518, 7.211, -5.888], [4.988, 0.006, -5.267], [2.481, 4.329, -5.282], [1.748, 8.517, -4.524], [4.227, 1.574, -4.522], [1.53, 2.869, -4.532], [4.235, 4.182, -4.547], [1.727, 5.891, -4.508], [4.006, 7.191, -4.511], [2.492, 1.439, -3.657], [0.0, 5.755, -3.657], [0.0, 2.878, -3.064], [2.492, 7.194, -3.064], [0.757, 4.445, -2.24], [3.249, 2.75, -2.24], [0.979, 1.439, -2.24], [3.249, 0.128, -2.24], [0.757, 7.066, -2.24], [3.471, 5.755, -2.24], [2.492, 4.316, -1.417], [0.0, 0.0, -1.417], [2.492, 1.439, -0.823], [0.0, 5.755, -0.823], [4.228, 1.311, 0.0], [1.736, 3.006, 0.0], [4.005, 4.316, 0.0], [1.736, 5.627, 0.0], [4.228, 7.322, 0.0], [1.513, 8.633, 0.0], [0.0, 2.878, 0.823], [2.492, 7.194, 0.823], [2.492, 4.316, 1.417], [4.984, 8.633, 1.417], [3.249, 5.884, 2.24], [0.757, 4.188, 2.24], [3.471, 2.878, 2.24], [0.757, 1.567, 2.24], [3.249, 8.505, 2.24], [0.979, 7.194, 2.24], [0.0, 5.755, 3.064], [2.492, 1.439, 3.064], [0.0, 2.878, 3.657], [2.492, 7.194, 3.657], [1.728, 2.738, 4.465], [4.254, 4.462, 4.533], [1.589, 5.748, 4.585], [4.274, 7.048, 4.57], [1.685, 0.085, 4.491], [4.0, 1.473, 4.493], [2.504, 4.242, 5.224], [4.956, 8.677, 5.435], [0.057, 5.756, 5.893], [2.486, 1.438, 5.836], [3.431, 8.696, 6.627], [0.852, 1.252, 6.701], [0.974, 4.268, 6.775], [3.279, 3.086, 6.724], [3.498, 5.792, 7.174], [0.789, 7.052, 7.123], [-0.002, 2.636, 7.528], [2.538, 7.542, 7.743], [2.451, 4.315, 8.054], [1.397, 2.921, 8.989], [4.021, 1.811, 9.016], [4.776, 6.355, 8.908], [3.924, 4.442, 9.354], [1.573, 5.517, 9.416], [0.838, 8.261, 9.523], [2.328, 1.31, 9.966], [2.453, 7.216, 10.482], [4.815, 2.924, 10.596], [2.406, 4.43, 11.104], [4.835, -0.028, 11.266], [1.122, 2.186, 12.852], [3.612, 6.485, 12.889], [3.604, 2.175, 12.871], [2.353, 0.001, 12.884], [4.87, 4.338, 12.938], [1.132, 6.476, 12.963], [4.859, 0.024, 14.653], [2.38, 4.325, 14.654], [4.86, 5.766, 15.221], [2.375, 1.465, 15.188], [2.374, 7.219, 15.806], [4.87, 2.884, 15.801], [4.87, 7.209, 17.516], [2.378, 2.89, 17.521], [1.13, 5.049, 17.515], [3.626, 0.737, 17.533], [3.623, 5.048, 17.519], [1.135, 0.737, 17.528], [2.378, 7.205, 19.243], [4.873, 2.898, 19.256], [2.382, 4.341, 19.834], [4.876, 0.018, 19.834], [4.861, 5.749, 20.406], [2.392, 1.49, 20.407]]}, "structure_relaxed_in_r2scan": {"lattice_angstrom": [[4.984, 0.0, 0.0], [0.0, 8.633, 0.0], [-0.266, 0.946, 37.242]], "species": ["Mo", "Mo", "Mo", "Mo", "Mo", "Mo", "Hf", "Hf", "Mo", "Hf", "O", "Hf", "O", "O", "O", "O", "O", "Ga", "Ga", "Ga", "O", "O", "O", "O", "O", "O", "Ga", "Ga", "Ga", "Ga", "O", "O", "O", "O", "O", "O", "Ga", "Ga", "Ga", "Ga", "O", "O", "O", "O", "O", "O", "Ga", "Ga", "Ga", "Ga", "O", "O", "O", "O", "O", "O", "Ga", "Ga", "Ga", "Ga", "O", "O", "O", "O", "O", "O", "Ga", "Ga", "Ga", "Ga", "O", "O", "O", "O", "O", "O", "Ga", "Ga", "Ga", "Ga", "O", "O", "O", "O", "O", "O", "Ga", "Ga", "Ga", "Ga", "O", "O", "O", "O", "O", "O", "Ga", "Ga", "Ga", "O", "O", "Hf", "O", "O", "O", "Hf", "Mo", "Mo", "Hf", "Hf", "Mo", "Mo", "Mo", "Mo", "Mo", "Mo", "Hf", "Hf", "Mo", "Mo", "Hf", "Hf", "Mo", "Mo", "Mo", "Mo", "Mo", "Mo", "Hf", "Hf", "Mo", "Mo", "Hf", "Hf"], "cartesian_positions_angstrom": [[1.362, 7.048, -15.047], [3.876, 7.047, -15.038], [1.363, 2.734, -15.016], [2.62, 4.826, -14.994], [3.877, 2.728, -14.931], [0.163, 0.633, -14.894], [2.676, 0.56, -13.401], [0.134, 4.944, -13.287], [2.473, 6.551, -12.826], [2.695, 3.394, -12.013], [1.83, 1.568, -11.814], [5.144, 0.424, -11.698], [3.748, 5.278, -11.643], [1.101, 4.44, -11.429], [3.381, 8.066, -11.488], [4.334, 2.33, -11.228], [1.05, 7.201, -11.161], [0.125, 5.728, -10.305], [2.49, 7.438, -9.793], [0.006, 2.775, -9.525], [1.773, 2.877, -9.022], [4.197, 7.035, -9.032], [1.574, 5.835, -8.973], [4.09, 1.341, -8.837], [4.26, 4.433, -9.009], [1.614, 0.168, -8.952], [2.491, 4.369, -8.131], [-0.005, 8.574, -8.025], [2.477, 1.455, -7.744], [4.983, 5.747, -7.514], [3.246, 3.018, -6.75], [0.968, 4.324, -6.72], [0.803, 1.314, -6.678], [3.453, 8.62, -6.702], [3.249, 5.635, -6.732], [0.739, 7.291, -6.688], [-0.007, 2.858, -5.912], [2.493, 7.204, -5.884], [4.979, 0.016, -5.279], [2.496, 4.295, -5.308], [1.729, 8.495, -4.457], [4.224, 1.573, -4.467], [1.512, 2.882, -4.465], [4.229, 4.189, -4.48], [1.743, 5.874, -4.482], [4.007, 7.196, -4.466], [2.492, 1.439, -3.657], [0.0, 5.755, -3.657], [0.0, 2.878, -3.064], [2.492, 7.194, -3.064], [0.757, 4.445, -2.24], [3.249, 2.75, -2.24], [0.979, 1.439, -2.24], [3.249, 0.128, -2.24], [0.757, 7.066, -2.24], [3.471, 5.755, -2.24], [2.492, 4.316, -1.417], [0.0, 0.0, -1.417], [2.492, 1.439, -0.823], [0.0, 5.755, -0.823], [4.228, 1.311, 0.0], [1.736, 3.006, 0.0], [4.005, 4.316, 0.0], [1.736, 5.627, 0.0], [4.228, 7.322, 0.0], [1.513, 8.633, 0.0], [0.0, 2.878, 0.823], [2.492, 7.194, 0.823], [2.492, 4.316, 1.417], [4.984, 8.633, 1.417], [3.249, 5.884, 2.24], [0.757, 4.188, 2.24], [3.471, 2.878, 2.24], [0.757, 1.567, 2.24], [3.249, 8.505, 2.24], [0.979, 7.194, 2.24], [0.0, 5.755, 3.064], [2.492, 1.439, 3.064], [0.0, 2.878, 3.657], [2.492, 7.194, 3.657], [1.737, 2.75, 4.432], [4.235, 4.464, 4.506], [1.573, 5.745, 4.535], [4.265, 7.045, 4.541], [1.685, 0.089, 4.463], [4.003, 1.46, 4.464], [2.487, 4.253, 5.244], [4.968, 8.65, 5.462], [0.043, 5.746, 5.888], [2.496, 1.455, 5.823], [3.427, 8.707, 6.603], [0.847, 1.272, 6.649], [1.001, 4.277, 6.714], [3.289, 3.088, 6.696], [3.489, 5.783, 7.138], [0.765, 7.104, 7.042], [-0.011, 2.61, 7.543], [2.52, 7.558, 7.726], [2.442, 4.298, 8.056], [1.361, 2.9, 8.92], [3.978, 1.864, 9.006], [4.776, 6.374, 8.904], [3.897, 4.475, 9.353], [1.552, 5.494, 9.36], [0.788, 8.262, 9.479], [2.321, 1.338, 9.997], [2.446, 7.256, 10.449], [4.841, 2.934, 10.599], [2.42, 4.498, 11.088], [4.829, -0.032, 11.238], [1.113, 2.203, 12.851], [3.63, 6.491, 12.877], [3.591, 2.191, 12.855], [2.343, -0.004, 12.87], [4.889, 4.37, 12.912], [1.142, 6.497, 12.957], [4.838, 0.024, 14.637], [2.376, 4.339, 14.628], [4.842, 5.765, 15.252], [2.358, 1.484, 15.207], [2.352, 7.234, 15.809], [4.85, 2.896, 15.806], [4.853, 7.225, 17.558], [2.366, 2.905, 17.539], [1.116, 5.064, 17.555], [3.608, 0.746, 17.566], [3.608, 5.062, 17.555], [1.118, 0.75, 17.569], [2.37, 7.226, 19.31], [4.862, 2.906, 19.325], [2.362, 4.366, 19.878], [4.876, 0.028, 19.912], [4.848, 5.788, 20.484], [2.381, 1.503, 20.495]]}}], "notes_on_the_results": {"notes": ["in cells 1 and 2 one or more of the contact's atoms have at least four O neighbours, as in their oxide, which the mixed layer's thickness can miss; the barrier is that of this reacted interface", "in cells 1 and 2 the two interfaces together hold much more O than the semiconductor's formula gives, as the search could add and remove atoms; a real contact with less O to draw on could have another barrier", "at electron barriers under 0.27 eV the Fermi level is inside r²SCAN's own conduction band, whose electrons may hold the barrier up", "a negative interface energy may mean that the two crystals gain by reacting, or may come from where a free chemical potential was put in its range. The barrier is that of the arrangements found, and another search could give a different one", "the search could add or remove atoms at the chemical potentials given, as if from a reservoir, and the interface energy includes what that gained; had the two crystals been their only source, with pure elements left over, the same cells would give −0.19 J/m², or less if those elements reacted in turn"]}, "run_times": ["structure search with the learned potential PET-MAD, 2 runs (134 to 146 atoms): 631 to 660 s each on 16 vCPUs (AMD EPYC).", "r²SCAN relaxation in our DFT code, 2 runs (134 to 146 atoms): 419 to 498 s each on 16 vCPUs (Intel Xeon).", "r²SCAN single point in our DFT code (146 atoms): 1,225 s on 16 vCPUs (Intel Xeon).", "r²SCAN single point in our DFT code (134 atoms): 247 s on 16 vCPUs (AMD EPYC)."]}